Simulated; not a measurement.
{"formula": "YScSe3", "space_group": "Pnma", "property": "band gap", "method": {"name": "HSE06, without phonons or spin–orbit coupling, but for the values that name the coupling", "program": "dft", "known_error": "In our tests on 150 semiconductors to which it gave 1 to 4 eV, HSE06 missed the measured gap by 0.3 eV on average, and was up to about 1 eV too narrow in ionic ones."}, "notes": ["In our tests on 16 gaps under 4 eV, HSE06 with the coupling was 0.2 eV narrower than measured on average, and it can be 1 eV narrower in an ionic crystal.", "Coordinates of k are in the reciprocal axes of the conventional cell."], "structure": {"cell": {"a": 7.321, "b": 9.966, "c": 6.662}, "sites": [["Y", "4c", 0.1065, 0.25, 0.4559], ["Sc", "4a", 0, 0, 0], ["Se", "4c", 0.4541, 0.25, 0.6476], ["Se", "8d", 0.1824, 0.5712, 0.6731]], "relaxed_in": "r²SCAN", "starting_structure": "a calculated one from the Alexandria database"}, "values": {"band_gap_eV": 2.16, "gap_type": "indirect", "valence_top_at": "Γ", "conduction_bottom_at": "zone-boundary point k = (0.5, 0, 0.5)", "least_direct_gap_eV": 2.37, "least_direct_gap_at": "Γ", "band_gap_with_spin_orbit_eV": 2.07}, "ground_state": {"method": "r²SCAN", "program": "dft", "energy_above_hull_meV_per_atom": 22, "band_gap_eV": 1.67, "magnetic_order": "none"}, "notes_on_the_results": {"notes": ["The gap with spin–orbit coupling is HSE06's, less the 0.09 eV that the coupling takes from the gap in r²SCAN on this structure."]}, "run_times": {"this_property": ["HSE06 single point with band energies (20 atoms, 24 k-points, bands at 4 k-points): 46 s on 16 vCPUs (AMD EPYC).", "r²SCAN+SOC single point with band energies (20 atoms, 24 k-points, with a search for the band edges over many further k-points): 29 s on 16 vCPUs (AMD EPYC).", "Together these used 20 vCPU-minutes.", "Of these, the runs added for a study of the band edges with spin–orbit coupling (methods run: r²SCAN+SOC) used 7.7 vCPU-minutes.", "A calculation may also rest on runs that weren't added for it."]}}